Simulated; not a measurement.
{"formula": "YRhPt2Ge2", "space_group": "P-3m1", "property": "electric field gradients and quadrupole couplings", "method": {"name": "r²SCAN", "program": "dft", "known_error": "These runs use's own PAW data, which differ from the ground state's."}, "notes": ["The gradients are for atoms at rest. Vzz is the tensor's principal value of largest size. A coupling is the size of eQVzz/h, for the isotope's tabulated quadrupole moment Q (Stone, IAEA, INDC(NDS)-0833, 2021).", "Spin–orbit coupling is left out, which can move the gradients at and beside Pt. In our tests it moved some heavy elements' by next to nothing, and Bi's in Bi₂Se₃ by over half.", "We haven't compared a gradient at Pt with measurement, so the known error doesn't cover it."], "caution": "Some of these results are doubtful; see the notes after them.", "values": {"sites": {"Y": {"Vzz_1e21_V_per_m2": -2.06, "asymmetry": 0.0}, "Rh": {"Vzz_1e21_V_per_m2": null}, "Pt": {"Vzz_1e21_V_per_m2": 4.85, "asymmetry": 0.0, "Vzz_axis": "along c (towards a neighbouring Ge)"}, "Ge": {"Vzz_1e21_V_per_m2": 9.67, "asymmetry": 0.0, "isotope": "73Ge", "quadrupole_coupling_size_MHz": 45.8, "highest_NQR_line_MHz": 7.64}}}, "structure": {"cell": {"a": 4.26, "c": 6.607}, "sites": [["Y", "1a", 0, 0, 0], ["Rh", "1b", 0, 0, 0.5], ["Pt", "2d", "1/3", "2/3", 0.2866], ["Ge", "2d", "1/3", "2/3", 0.6888]], "relaxed_in": "r²SCAN", "starting_structure": "a calculated one from the Alexandria database"}, "ground_state": {"method": "r²SCAN", "program": "dft", "energy_above_hull_meV_per_atom": 57, "magnetic_order": "none"}, "notes_on_the_results": {"notes": ["In 10²¹ V/m², Vzz comes out as −0.1 (asymmetry 0.00) at Rh. That isn't given as a value, since it changes much with the k-points.", "By Löwdin's projections in the DFT code, Pt's d orbitals hold 8.94 electrons, and dxy + dx²−y² − (dxz + dyz)/2 − dz² is −0.09, with z along the axis of Vzz. These counts move charge from anions to cations, so they compare only between sites with like neighbours, and to about 0.03 electron. A positive imbalance makes Vzz more positive, but uneven p orbitals, which aren't counted, often outweigh it.", "The gradient at Pt is what is left of large parts that cancel.", "At Y and Ge, a coarser mesh of k-points may change the gradient by up to a quarter, or by 0.04 × 10²¹ V/m² where it is small."]}, "run_times": {"this_property": ["r²SCAN single point with electric field gradients (6 atoms, 4,500 k-points): 37 s on 4 vCPUs (Intel Xeon).", "r²SCAN single point with electric field gradients on a coarser k-mesh as a check (6 atoms, 2,250 k-points): 34 s on 4 vCPUs (Intel Xeon).", "r²SCAN single point (6 atoms, 972 k-points): 22 s on 4 vCPUs (AMD EPYC).", "Together these used 6.2 vCPU-minutes."]}}